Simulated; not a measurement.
{"formula": "Rh3InSnS2", "space_group": "R-3m", "property": "band gap under pressure", "method": {"name": "r²SCAN, from cells of slightly less and more volume with the shape and atoms relaxed, at 0 K", "program": "dft", "known_error": "In our tests of r²SCAN on nine mostly stiff crystals without moments, the gap's dE/d ln V was on average 1.0 eV from the measured one and its dE/dP 7 meV per GPa, though a soft crystal's error per GPa can be many times that."}, "notes": ["The remaining notes are on the crystal's structure and ground state.", "The ground state's two gaps alone don't show whether spin–orbit coupling has inverted the bands.", "With spin–orbit coupling a gap in r²SCAN is usually too narrow, unless the bands are inverted, so it needn't be nearer the real one than the gap without."], "caution": "Some of these results are doubtful; see the notes after them.", "values": {"gap_slope_with_pressure_meV_per_GPa": -5.7, "gap_slope_with_log_volume_eV": 0.66, "least_direct_gap_slope_with_log_volume_eV": -0.9, "hydrostatic_bulk_modulus_GPa": 117}, "structure": {"cell": {"a": 5.614, "c": 13.685}, "sites": [["Rh", "9d", 0.5, 0, 0.5], ["In", "3a", 0, 0, 0], ["Sn", "3b", 0, 0, 0.5], ["S", "6c", 0, 0, 0.2856]], "relaxed_in": "r²SCAN", "starting_structure": "a calculated one from the Open Quantum Materials Database"}, "ground_state": {"method": "r²SCAN", "program": "dft", "energy_above_hull_meV_per_atom": 0, "band_gap_eV": 0.29, "band_gap_with_spin_orbit_eV": 0.18, "magnetic_order": "none"}, "notes_on_the_results": {"notes": ["With 1% less and more volume (steps of 0.01 in ln V), and the shape and atoms relaxed, the pressure changes by +1.20 and −1.13 GPa, which is a bulk modulus of 117 GPa. Each 1% of volume changes a by 0.29% and c by 0.42%.", "The r²SCAN gap changes by −7 meV when squeezed and by +7 meV when stretched, so dE/d ln V is 0.66 eV and dE/dP is −5.7 meV per GPa.", "The least direct gap changes by +9 meV when squeezed and by −9 meV when stretched, so its dE/d ln V is −0.90 eV and its dE/dP is 7.7 meV per GPa.", "A slope of under 1 eV in the volume is within the method's error, so even its sign is unsure.", "Spin–orbit coupling may invert the bands, and these values, which leave it out, could then be far off.", "The remaining notes are on the crystal's structure and ground state.", "In r²SCAN, a gap as narrow as this crystal's is often half the real one, or less."]}, "run_times": {"this_property": ["r²SCAN relaxation in a fixed cell, 5 runs (7 atoms, 7×7×7 k-mesh): from 10 s (1 step) to 17 s (3 steps) on 4 vCPUs (AMD EPYC), summing to 64 s.", "r²SCAN single point with band energies, 3 runs (7 atoms, 6×6×6 k-mesh, bands at 114 k-points): 12 to 14 s each on 4 vCPUs (AMD EPYC), summing to 39 s.", "Together these used 6.9 vCPU-minutes."]}}